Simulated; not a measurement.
{"material": "amorphous Ba₀.₉Hf₀.₁O₁.₁ on Ge", "family": "amorphous insulators on silicon, germanium and other cubic channels", "design": {"channel": "Ge", "host": "Ba", "guest": "Hf", "share": 0.1, "nitrogen": 0}, "what": "one cell of amorphous Ba₀.₉Hf₀.₁O₁.₁", "formula": "Ba39Hf4O47", "method": "Quenched from the melt with the learned potential PET-MAD, which also gave the vibrations, and relaxed with its cell in r²SCAN (our DFT code). The gap with vibrations is from one snapshot, so its difference from the gap at rest is noisy. A gap is at Γ. It passes over one filled level for every 20 anions, and up to as many empty ones that are spread over fewer than ten atoms. Our DFT code is version 0.2.0, and VASP is version 6.6.1, in our patched build r10. PET-MAD gives forces in two ways, as the gradient of its energy and by a quicker direct prediction, which needn't agree with it. This cell was quenched with the gradient, and the glasses in the method's own check against measurements with the direct forces. The optical permittivity is from r²SCAN in VASP.", "check_against_measurements": {"summary": "This method failed its check, against internal photoemission from one group on 12 channels and photoemission from seven groups on silicon. Between channels, a change in the insulator's conduction edge over the channel's valence edge was 0.68 eV off (root mean square), where 0.5 was allowed and predicting no change gives 0.70. A change of insulator was 0.69 eV off for electrons, against 0.64, and 0.87 for holes, against 0.92. Without silica, both were about twice as far off as predicting no change. Against internal photoemission, the conduction edges of insulators other than silica lay 0.5 eV too low on silicon, on average, and 0.5 eV too high on germanium. Barriers for holes were 0.7 eV too high on average, and Al₂O₃'s and HfO₂'s on silicon 0.9 to 2.3 eV too high. Nine of the alloy channels weren't compared, SiGe among them. The channel's gap, which the barrier for electrons subtracts, is unchecked, as are the density, the permittivity and the bonds.", "properties": {}}, "caveats": ["By our own rule, a cell is partly crystallised if its cations' strongest Bragg peak is over half a perfect crystal's. Glassy ones have 0.15 to 0.4 of it, and some lie between.", "The hybrid's gaps of these glasses can miss those of real films by about 2 eV either way. Silica's is 9.9 eV against a measured 8.9 (Afanas'ev and Stesmans, 2000)."], "quench_ps": 13.8, "partly_crystallised": false, "density_g_cm3": 5.219, "optical_permittivity_zz": 3.507, "gap_ev": {"r2scan": 2.561, "hse06": 3.453, "dielectric_dependent_pbe0": 4.456, "dielectric_dependent_pbe0_with_vibrations": 4.101}, "cations": {"Ba": {"anions_around": 4.692, "median_bond_angstrom": 2.631}, "Hf": {"anions_around": 4.0, "median_bond_angstrom": 1.951}}, "largest_force_left_ev_angstrom": 0.057, "structure_from_learned_potential": {"lattice_angstrom": [[12.942, 0.0, 0.0], [0.0, 12.942, 0.0], [0.0, 0.0, 12.942]], "sites_fractional": [["O", 0.9201, 0.8777, 0.8401], ["O", 0.7406, 0.1105, 0.7025], ["Ba", 0.0717, 0.0187, 0.4719], ["Ba", 0.2788, 0.6078, 0.9008], ["O", 0.373, 0.8855, 0.1799], ["Ba", 0.834, 0.9552, 0.6504], ["Ba", 0.3938, 0.9427, 0.969], ["Ba", 0.4699, 0.8047, 0.621], ["O", 0.2061, 0.7132, 0.0904], ["Ba", 0.6728, 0.2788, 0.626], ["O", 0.712, 0.9801, 0.9409], ["Ba", 0.5793, 0.061, 0.8046], ["O", 0.4335, 0.7215, 0.0092], ["Ba", 0.3025, 0.3562, 0.1022], ["Ba", 0.3731, 0.0817, 0.2266], ["Ba", 0.1933, 0.9274, 0.7307], ["O", 0.4952, 0.8767, 0.4421], ["O", 0.7614, 0.7397, 0.9665], ["O", 0.4666, 0.9022, 0.7907], ["Ba", 0.7883, 0.4725, 0.881], ["Ba", 0.863, 0.2008, 0.3964], ["O", 0.0417, 0.2107, 0.9374], ["O", 0.6183, 0.5635, 0.7965], ["O", 0.7409, 0.2562, 0.9966], ["O", 0.9169, 0.1219, 0.222], ["Hf", 0.8237, 0.8765, 0.9541], ["O", 0.8503, 0.0132, 0.4549], ["O", 0.5277, 0.334, 0.7504], ["O", 0.2529, 0.1417, 0.6985], ["Ba", 0.0929, 0.8285, 0.9719], ["O", 0.1901, 0.4722, 0.9968], ["O", 0.5561, 0.1583, 0.2011], ["O", 0.2033, 0.6553, 0.4042], ["O", 0.7026, 0.9299, 0.2654], ["Ba", 0.6456, 0.0079, 0.4436], ["Ba", 0.5438, 0.549, 0.1215], ["O", 0.1408, 0.4023, 0.7122], ["O", 0.4691, 0.4485, 0.9565], ["O", 0.7575, 0.4397, 0.5295], ["Ba", 0.3395, 0.5098, 0.3485], ["Ba", 0.2885, 0.8454, 0.3898], ["O", 0.032, 0.0036, 0.6523], ["O", 0.2065, 0.9794, 0.9361], ["Ba", 0.2534, 0.1661, 0.9031], ["Ba", 0.7964, 0.5086, 0.3528], ["Ba", 0.8424, 0.6638, 0.13], ["O", 0.6714, 0.801, 0.6726], ["O", 0.0548, 0.8354, 0.3993], ["Ba", 0.7129, 0.0701, 0.1341], ["Ba", 0.8501, 0.165, 0.8636], ["Ba", 0.3274, 0.3245, 0.6661], ["O", 0.7641, 0.3378, 0.2779], ["Ba", 0.0607, 0.1987, 0.6841], ["Ba", 0.7157, 0.613, 0.6315], ["Ba", 0.0972, 0.5507, 0.153], ["O", 0.2814, 0.3976, 0.5], ["O", 0.4628, 0.4083, 0.2155], ["Ba", 0.8719, 0.3139, 0.1234], ["O", 0.8677, 0.571, 0.7388], ["Ba", 0.9775, 0.7238, 0.7208], ["Ba", 0.2085, 0.5524, 0.611], ["Ba", 0.3752, 0.0735, 0.5457], ["Ba", 0.5759, 0.2968, 0.3304], ["Ba", 0.598, 0.7591, 0.8587], ["Ba", 0.1784, 0.2762, 0.3814], ["Ba", 0.5755, 0.7898, 0.2823], ["O", 0.2631, 0.0826, 0.3947], ["O", 0.9147, 0.8885, 0.0752], ["Hf", 0.5003, 0.4686, 0.8106], ["Ba", 0.0699, 0.0936, 0.0875], ["O", 0.9666, 0.6274, 0.301], ["Ba", 0.9404, 0.4321, 0.6137], ["O", 0.2404, 0.1711, 0.1221], ["O", 0.1991, 0.4233, 0.2495], ["O", 0.02, 0.6256, 0.5463], ["O", 0.4476, 0.1268, 0.9434], ["Ba", 0.8942, 0.9219, 0.2855], ["Hf", 0.3484, 0.7446, 0.1314], ["O", 0.8774, 0.3314, 0.7703], ["O", 0.0238, 0.2372, 0.4943], ["O", 0.6878, 0.6266, 0.2363], ["Ba", 0.0483, 0.4031, 0.8888], ["O", 0.2946, 0.8917, 0.5718], ["O", 0.9098, 0.4976, 0.0491], ["Ba", 0.5498, 0.2663, 0.027], ["Hf", 0.0556, 0.6851, 0.411], ["O", 0.1449, 0.7242, 0.8117], ["O", 0.5585, 0.1756, 0.4953], ["O", 0.4139, 0.66, 0.2359], ["O", 0.3795, 0.5264, 0.7393]]}, "structure_after_r2scan": {"lattice_angstrom": [[12.956, 0.038, -0.213], [0.038, 12.651, 0.541], [-0.213, 0.541, 13.268]], "sites_fractional": [["O", 0.9028, 0.8678, 0.8413], ["O", 0.7495, 0.1485, 0.6967], ["Ba", 0.0953, 0.997, 0.4891], ["Ba", 0.2857, 0.6137, 0.9072], ["O", 0.3725, 0.883, 0.1795], ["Ba", 0.8437, 0.9794, 0.666], ["Ba", 0.4044, 0.9731, 0.9671], ["Ba", 0.4568, 0.7813, 0.6313], ["O", 0.1958, 0.7155, 0.0934], ["Ba", 0.6516, 0.3005, 0.6005], ["O", 0.684, 0.9602, 0.9294], ["Ba", 0.585, 0.0347, 0.7606], ["O", 0.425, 0.729, 0.0154], ["Ba", 0.3143, 0.3476, 0.1241], ["Ba", 0.3653, 0.0734, 0.22], ["Ba", 0.2357, 0.9306, 0.7395], ["O", 0.4924, 0.8375, 0.4435], ["O", 0.7501, 0.7243, 0.9725], ["O", 0.4436, 0.892, 0.7938], ["Ba", 0.7995, 0.5421, 0.8794], ["Ba", 0.8655, 0.1806, 0.4001], ["O", 0.0157, 0.2102, 0.9701], ["O", 0.6186, 0.6085, 0.7669], ["O", 0.7307, 0.2421, 0.0113], ["O", 0.9139, 0.1119, 0.2308], ["Hf", 0.8077, 0.8661, 0.95], ["O", 0.8559, 0.985, 0.47], ["O", 0.5377, 0.363, 0.7446], ["O", 0.245, 0.1276, 0.6307], ["Ba", 0.0839, 0.8369, 0.9608], ["O", 0.2032, 0.4714, 0.016], ["O", 0.5278, 0.1458, 0.1338], ["O", 0.2104, 0.6343, 0.4032], ["O", 0.6925, 0.9382, 0.2816], ["Ba", 0.6472, 0.9775, 0.4671], ["Ba", 0.5462, 0.5498, 0.1285], ["O", 0.1708, 0.3517, 0.7532], ["O", 0.4957, 0.4847, 0.9356], ["O", 0.7443, 0.4818, 0.5417], ["Ba", 0.3578, 0.4941, 0.3634], ["Ba", 0.2931, 0.826, 0.3885], ["O", 0.0441, 0.9761, 0.667], ["O", 0.2125, 0.9806, 0.9316], ["Ba", 0.2175, 0.1774, 0.9176], ["Ba", 0.7899, 0.5037, 0.3599], ["Ba", 0.8519, 0.666, 0.1424], ["O", 0.6453, 0.8776, 0.6517], ["O", 0.0635, 0.8224, 0.4008], ["Ba", 0.7009, 0.0567, 0.1158], ["Ba", 0.8384, 0.2016, 0.8658], ["Ba", 0.3486, 0.2786, 0.6974], ["O", 0.7643, 0.3299, 0.2875], ["Ba", 0.0687, 0.1867, 0.6764], ["Ba", 0.7155, 0.6734, 0.612], ["Ba", 0.1063, 0.5406, 0.1658], ["O", 0.2995, 0.386, 0.5271], ["O", 0.4745, 0.4023, 0.2329], ["Ba", 0.8642, 0.3134, 0.1259], ["O", 0.8647, 0.6242, 0.7161], ["Ba", 0.0108, 0.7569, 0.6935], ["Ba", 0.2203, 0.5206, 0.6224], ["Ba", 0.3838, 0.0559, 0.524], ["Ba", 0.5852, 0.252, 0.2918], ["Ba", 0.568, 0.7576, 0.8844], ["Ba", 0.1926, 0.266, 0.4177], ["Ba", 0.567, 0.7897, 0.2792], ["O", 0.2634, 0.0688, 0.3822], ["O", 0.892, 0.8838, 0.0725], ["Hf", 0.5099, 0.5026, 0.7895], ["Ba", 0.056, 0.0789, 0.1116], ["O", 0.9686, 0.6131, 0.314], ["Ba", 0.918, 0.4599, 0.6324], ["O", 0.2377, 0.1625, 0.1032], ["O", 0.2176, 0.4028, 0.2665], ["O", 0.0401, 0.6125, 0.5551], ["O", 0.4215, 0.1488, 0.8679], ["Ba", 0.8851, 0.9125, 0.3022], ["Hf", 0.3393, 0.7459, 0.1309], ["O", 0.8832, 0.3835, 0.8054], ["O", 0.0225, 0.2226, 0.498], ["O", 0.6881, 0.6316, 0.2367], ["Ba", 0.0555, 0.4044, 0.9067], ["O", 0.2902, 0.8744, 0.566], ["O", 0.921, 0.5058, 0.0576], ["Ba", 0.5402, 0.2679, 0.9666], ["Hf", 0.0652, 0.6682, 0.4157], ["O", 0.1507, 0.7367, 0.821], ["O", 0.564, 0.1643, 0.4808], ["O", 0.4082, 0.6503, 0.2324], ["O", 0.385, 0.574, 0.7306]]}, "run_times": ["r²SCAN and HSE06 on the channel's crystal in our DFT code (8 atoms): 44 s on 16 vCPUs (Intel Xeon).", "melt and quench of the insulator on the channel with PET-MAD, 10 runs (213 atoms): 721 to 1,170 s each on 16 vCPUs (AMD EPYC).", "r²SCAN relaxation of the stack in our DFT code, 10 runs (213 atoms): 396 to 1,204 s each on 16 vCPUs (AMD EPYC, Intel Xeon).", "melt, quench and vibrations of the glass with PET-MAD, on its energy's gradient, 6 runs (90 atoms): 2,021 to 2,104 s each on 4 vCPUs (AMD EPYC).", "r²SCAN relaxation of the glass in our DFT code, 6 runs (90 atoms): 388 to 1,434 s each on 16 vCPUs (Intel Xeon).", "levels of the glass in our DFT code, once with HSE06 and twice with dielectric-dependent PBE0, 6 runs (90 atoms): 337 to 1,194 s each on 16 vCPUs (AMD EPYC, Intel Xeon)."]}